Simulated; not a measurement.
{"material": "amorphous SiO₂/largely crystalline HfO₂ with an oxide layer of 75% Na and 25% In", "family": "dipole layers between amorphous silica and largely crystalline hafnia", "design": {"dopant": "In", "codopant": "Na", "share": 75}, "added_cations_1e14_per_cm2": {"In": 1.81, "Na": 5.44}, "method": "Learned potentials made this structure. NEP89 quenched the two films, and PET-MAD relaxed them, and then, with every mass set to 25 u, melted the middle of the stack at 5000 K, held it at 3200 K for 4.5 ps, cooled it to 1400 K in 9 ps and then to 100 K, and relaxed it. r²SCAN at 500 eV (PAW, Γ point, dipole correction) then relaxed it for up to 12 steps, towards 0.12 eV/Å. Atoms tagged 0 stayed where the potentials put them, and those tagged 2 moved as one body. The undoped stacks' and crystalline oxides' values were calculated beforehand in the DFT code, with the same PAW files. A threshold shift is the vacuum step of a blank, which is the same stack with a layer of HfO₂, less this stack's.", "check_against_measurements": "This method missed its check: for six elements, differences between mean shifts were 0.32 V off, where 0.25 was allowed and predicting no change gives 0.44. That supports a large change's direction, and not its size. The other quantities are unchecked. No measured shift was compared for In. No measured shift was compared for Na.", "limits": "There is no silicon channel, gate metal or fixed charge, and the layer was put at the interface by hand. The potentials have no explicit long-range electrostatics. PET-MAD's energies favour large dipoles more than r²SCAN's do, so it probably exaggerates differences between layers. The slab's free faces can set its gap. The melt's height is fixed by an assumed volume for each oxide, which the added thickness mostly repeats.", "note": "This is one small glass. Its step scatters from glass to glass by 0.6 to 1.2 V, depending on the layer, so only the mean of many is a prediction. A state's shares are as the DFT code divides it among the atoms, and another division would give other shares.", "zero_of_the_shifts": "The blank only adds HfO₂ to HfO₂, which should shift nothing, yet its vacuum step lies 0.26 ± 0.05 V from that of the stack with no layer, for an unknown cause. So the zero of these shifts is unsure by about that much, and those from the blank were mostly more negative than the measured ones.", "threshold_shift_of_all_cells_V": {"mean": -1.382, "standard_error": 0.087, "cells": 126, "mean_from_the_stack_with_no_layer": -1.115}, "r2SCAN": {"vacuum_step_hafnia_less_silica_eV": -0.479, "slab_gap_eV": 3.261, "highest_filled_state_shares": {"O": 0.96, "Si": 0.0, "Hf": 0.04, "Na": 0.0, "In": 0.0}, "lowest_empty_state_shares": {"O": 0.54, "Si": 0.03, "Hf": 0.08, "Na": 0.06, "In": 0.3}, "threshold_shift_V": -0.519, "largest_force_left_eV_per_angstrom": 0.956, "dopants": {"In": {"effective_coordination_number": 4.5, "oxygen_bond_angstrom": 2.12, "share_of_its_oxygens_on_Si": 0.33, "share_of_its_oxygens_on_Hf": 0.67}, "Na": {"effective_coordination_number": 3.66, "oxygen_bond_angstrom": 2.327, "share_of_its_oxygens_on_Si": 0.89, "share_of_its_oxygens_on_Hf": 0.33}}, "Si_O_Si_bridges": 43, "oxygens_on_one_Si": 11, "O_O_bonds": 0}, "structure_from_the_learned_potentials": {"cell_angstrom": [10.5, 10.5, 29.0], "elements": "O O Si Si Si Si O Si O O O Si O O O O O O O O Si Si Si Si O O O O O O O Si O O O O O O Si O Si O O O Si Si Si Si O O Si Si Si O O O Si O O O O O O Si Si Si O O O O O O Hf O O O Hf O Hf O O Hf Hf O Hf O O O O Hf O Hf Hf O O O O O O O O O O O O O O O O Hf O O Hf Hf O Hf O O O O Hf Hf Hf O Hf Hf Hf Hf O O O O O O Hf O O O O Hf Hf O O Hf Na Na O In Na O O In Na O O O Na Na", "tags": "01000011111001110101001001000010001001101101101111101111101100010011000011211122222122212221112211222121211111121222211212121221121122211211212111111111111111", "positions_angstrom": [[1.488, 1.186, 7.239], [3.581, 1.398, 10.245], [5.208, 3.607, 6.583], [2.001, 6.512, 8.804], [0.108, 1.765, 7.933], [2.524, 10.424, 7.013], [8.751, 2.824, 11.35], [0.994, 0.749, 13.468], [2.895, 3.316, 11.866], [4.956, 1.719, 12.528], [0.296, 1.365, 11.971], [10.142, 4.735, 8.233], [2.964, 9.984, 8.532], [9.934, 8.947, 10.675], [4.946, 9.789, 10.526], [7.552, 0.468, 14.555], [0.076, 7.246, 5.439], [0.327, 2.08, 14.264], [6.92, 10.474, 6.452], [7.324, 0.172, 17.188], [5.449, 0.636, 6.785], [6.545, 5.991, 6.725], [3.878, 4.63, 11.873], [3.738, 6.014, 6.448], [5.057, 3.62, 8.199], [6.826, 4.191, 10.351], [7.717, 6.801, 5.969], [5.443, 2.107, 6.106], [2.614, 6.814, 5.615], [1.752, 9.341, 6.081], [2.409, 7.263, 10.103], [5.653, 4.68, 9.263], [9.348, 0.839, 7.424], [1.266, 7.563, 7.808], [7.194, 8.574, 10.998], [9.539, 5.99, 7.413], [3.376, 6.123, 8.033], [7.836, 7.157, 13.746], [8.378, 4.315, 10.875], [9.103, 8.836, 6.554], [5.671, 8.867, 11.639], [10.499, 1.771, 9.528], [10.342, 3.314, 7.453], [0.109, 9.8, 13.209], [9.191, 6.399, 13.363], [9.23, 7.217, 6.369], [3.523, 1.766, 11.871], [7.892, 1.138, 15.96], [4.465, 4.97, 10.346], [9.232, 4.654, 9.571], [9.674, 1.542, 10.911], [4.172, 0.146, 9.41], [2.97, 7.321, 11.596], [8.621, 5.218, 12.226], [1.969, 8.465, 12.156], [1.746, 0.271, 14.959], [0.317, 8.668, 12.094], [7.96, 9.428, 8.649], [2.51, 0.824, 12.706], [8.432, 0.472, 10.707], [6.523, 4.466, 6.157], [3.907, 4.44, 6.02], [3.986, 0.092, 6.266], [8.402, 9.4, 10.241], [1.427, 7.761, 6.191], [8.323, 10.082, 7.222], [10.231, 7.211, 12.433], [2.782, 5.838, 12.23], [5.176, 6.732, 6.258], [1.083, 5.178, 8.844], [6.45, 5.825, 8.375], [5.37, 0.556, 8.405], [9.836, 2.301, 19.548], [8.258, 3.133, 18.888], [7.488, 4.208, 21.738], [10.438, 8.173, 18.294], [5.927, 9.56, 18.154], [9.238, 5.88, 19.885], [7.489, 7.989, 23.117], [0.493, 6.742, 21.536], [3.988, 4.214, 21.748], [5.739, 5.325, 22.022], [3.987, 7.992, 23.123], [7.75, 8.617, 18.76], [5.739, 0.081, 22.03], [0.488, 4.213, 21.748], [9.238, 1.443, 23.51], [5.636, 0.05, 19.869], [2.237, 1.448, 23.517], [3.988, 2.744, 23.141], [5.739, 1.445, 23.508], [0.585, 6.676, 19.434], [7.419, 6.729, 19.406], [0.437, 2.803, 18.042], [2.239, 9.14, 23.554], [2.238, 3.893, 23.561], [5.707, 4.594, 15.995], [9.354, 0.405, 19.61], [9.235, 3.888, 23.559], [0.491, 9.467, 21.738], [3.981, 1.495, 21.554], [7.302, 5.715, 17.739], [2.237, 6.698, 23.501], [5.289, 7.689, 18.616], [7.487, 1.49, 21.552], [2.306, 3.118, 16.224], [3.691, 5.513, 17.676], [5.756, 5.542, 19.948], [2.807, 2.9, 19.256], [6.723, 3.656, 17.619], [2.431, 0.086, 19.838], [3.976, 6.743, 21.537], [9.294, 9.836, 17.818], [0.49, 7.99, 23.122], [5.74, 9.136, 23.549], [2.238, 0.086, 22.035], [7.488, 9.463, 21.731], [2.404, 7.817, 19.314], [9.422, 1.042, 16.456], [3.987, 9.467, 21.738], [2.273, 9.395, 18.07], [0.488, 2.743, 23.142], [4.017, 1.371, 19.396], [9.24, 6.693, 23.489], [2.126, 4.114, 17.926], [9.238, 5.324, 22.021], [2.238, 5.33, 22.026], [3.939, 6.424, 19.431], [0.786, 0.062, 17.576], [5.742, 3.89, 23.56], [4.029, 10.359, 17.729], [5.342, 2.531, 18.358], [5.737, 6.696, 23.488], [0.49, 1.495, 21.555], [7.488, 2.741, 23.138], [2.137, 5.366, 19.899], [7.353, 2.63, 16.019], [9.237, 9.134, 23.547], [0.674, 5.712, 17.623], [0.91, 1.63, 16.154], [9.24, 0.08, 22.031], [5.926, 8.438, 16.161], [7.487, 6.737, 21.534], [0.174, 7.237, 16.29], [6.318, 6.17, 12.534], [3.945, 10.277, 14.238], [1.867, 8.137, 16.41], [5.577, 6.479, 16.613], [6.273, 2.914, 13.992], [10.081, 5.996, 14.656], [4.974, 4.574, 12.998], [7.368, 8.928, 14.702], [6.5, 1.696, 10.974], [9.168, 8.607, 16.071], [5.827, 9.273, 13.152], [4.59, 7.59, 11.656], [3.853, 4.078, 14.97], [0.744, 3.813, 12.913]]}, "structure_after_r2SCAN": {"cell_angstrom": [10.5, 10.5, 29.0], "elements": "O O Si Si Si Si O Si O O O Si O O O O O O O O Si Si Si Si O O O O O O O Si O O O O O O Si O Si O O O Si Si Si Si O O Si Si Si O O O Si O O O O O O Si Si Si O O O O O O Hf O O O Hf O Hf O O Hf Hf O Hf O O O O Hf O Hf Hf O O O O O O O O O O O O O O O O Hf O O Hf Hf O Hf O O O O Hf Hf Hf O Hf Hf Hf Hf O O O O O O Hf O O O O Hf Hf O O Hf Na Na O In Na O O In Na O O O Na Na", "tags": "01000011111001110101001001000010001001101101101111101111101100010011000011211122222122212221112211222121211111121222211212121221121122211211212111111111111111", "positions_angstrom": [[1.488, 1.186, 7.239], [3.633, 1.352, 10.314], [5.208, 3.607, 6.583], [2.001, 6.512, 8.804], [0.108, 1.765, 7.933], [2.524, 10.424, 7.013], [8.486, 2.598, 11.087], [0.822, 0.637, 13.374], [2.87, 3.238, 11.861], [4.764, 1.629, 12.82], [0.236, 1.651, 12.0], [10.142, 4.735, 8.233], [2.964, 9.984, 8.532], [9.902, 8.544, 10.533], [4.932, 9.679, 10.457], [7.711, 0.018, 14.298], [0.076, 7.246, 5.439], [-0.086, 1.698, 14.325], [6.92, 10.474, 6.452], [7.112, -0.426, 16.791], [5.449, 0.636, 6.785], [6.545, 5.991, 6.725], [3.825, 4.561, 11.818], [3.738, 6.014, 6.448], [5.057, 3.62, 8.199], [6.778, 4.357, 10.415], [7.717, 6.801, 5.969], [5.443, 2.107, 6.106], [2.614, 6.814, 5.615], [1.752, 9.341, 6.081], [2.379, 7.273, 10.097], [5.653, 4.68, 9.263], [9.348, 0.839, 7.424], [1.266, 7.563, 7.808], [7.15, 8.4, 10.917], [9.539, 5.99, 7.413], [3.376, 6.123, 8.033], [7.63, 6.748, 13.676], [8.336, 4.164, 10.797], [9.103, 8.836, 6.554], [5.611, 8.714, 11.55], [10.503, 1.683, 9.516], [10.342, 3.314, 7.453], [-0.051, 9.818, 12.848], [9.056, 6.128, 13.324], [9.23, 7.217, 6.369], [3.442, 1.688, 11.93], [7.795, 0.672, 15.733], [4.401, 4.938, 10.292], [9.191, 4.564, 9.516], [9.652, 1.466, 10.887], [4.172, 0.146, 9.41], [2.907, 7.218, 11.599], [8.71, 4.968, 12.158], [1.866, 8.285, 12.218], [1.586, 0.015, 14.792], [0.224, 8.49, 12.02], [7.96, 9.428, 8.649], [2.345, 0.704, 12.602], [8.616, 0.192, 10.823], [6.523, 4.466, 6.157], [3.907, 4.44, 6.02], [3.986, 0.092, 6.266], [8.423, 9.198, 10.203], [1.427, 7.761, 6.191], [8.323, 10.082, 7.222], [10.066, 7.157, 12.618], [2.704, 5.732, 12.181], [5.176, 6.732, 6.258], [1.083, 5.178, 8.844], [6.45, 5.825, 8.375], [5.37, 0.556, 8.405], [9.557, 1.81, 19.409], [8.049, 2.694, 18.678], [7.252, 3.658, 21.508], [10.273, 7.694, 18.101], [5.732, 9.045, 17.911], [9.001, 5.374, 19.64], [7.253, 7.439, 22.887], [0.258, 6.192, 21.305], [3.753, 3.664, 21.517], [5.503, 4.774, 21.791], [3.751, 7.442, 22.892], [7.561, 8.095, 18.512], [5.503, -0.47, 21.799], [0.253, 3.663, 21.517], [9.002, 0.893, 23.28], [5.429, -0.532, 19.651], [2.002, 0.898, 23.287], [3.752, 2.194, 22.911], [5.503, 0.895, 23.277], [0.357, 6.156, 19.227], [7.172, 6.198, 19.161], [0.334, 2.323, 18.049], [2.003, 8.59, 23.324], [2.003, 3.342, 23.33], [5.384, 4.021, 15.867], [9.115, -0.103, 19.414], [8.999, 3.338, 23.329], [0.256, 8.917, 21.507], [3.745, 0.945, 21.324], [7.053, 5.236, 17.467], [2.001, 6.148, 23.27], [5.102, 7.202, 18.452], [7.251, 0.94, 21.322], [1.951, 2.801, 15.954], [3.447, 5.134, 17.421], [5.516, 4.987, 19.703], [2.899, 2.478, 18.856], [6.502, 3.118, 17.406], [2.228, -0.398, 19.605], [3.741, 6.193, 21.306], [9.089, 9.328, 17.646], [0.255, 7.44, 22.892], [5.505, 8.586, 23.319], [2.003, -0.464, 21.805], [7.253, 8.913, 21.501], [2.178, 7.307, 19.152], [9.202, 0.652, 16.513], [3.751, 8.917, 21.507], [2.093, 8.881, 17.901], [0.253, 2.193, 22.912], [3.859, 0.825, 19.168], [9.004, 6.143, 23.259], [1.953, 3.696, 17.71], [9.003, 4.774, 21.791], [2.002, 4.78, 21.796], [3.726, 5.951, 19.223], [0.601, -0.468, 17.384], [5.506, 3.34, 23.33], [3.83, 9.839, 17.489], [5.306, 1.77, 18.058], [5.501, 6.146, 23.258], [0.254, 0.945, 21.324], [7.253, 2.191, 22.908], [1.909, 4.828, 19.659], [7.208, 2.148, 15.811], [9.002, 8.583, 23.317], [0.462, 5.248, 17.407], [0.683, 1.197, 16.14], [9.004, -0.47, 21.8], [5.692, 7.897, 15.938], [7.251, 6.186, 21.303], [0.06, 6.813, 16.134], [6.283, 5.954, 12.198], [3.727, 9.971, 14.213], [1.763, 7.656, 16.194], [5.283, 5.94, 16.357], [6.227, 3.054, 13.998], [9.927, 5.543, 14.552], [4.941, 4.53, 12.916], [7.198, 8.542, 14.62], [6.753, 0.874, 12.091], [9.063, 8.168, 15.845], [5.775, 9.198, 13.041], [4.526, 7.47, 11.615], [3.643, 3.456, 14.657], [0.43, 3.697, 13.581]]}, "run_times": ["melt and quench of 2 cells with the learned potential PET-MAD, 64 runs (158 atoms): 2,750 to 7,012 s each on 4 vCPUs (AMD EPYC, Intel Xeon).", "r²SCAN relaxation, 126 runs (158 atoms): 117 to 786 s each on 16 vCPUs (AMD EPYC, Intel Xeon).", "HSE06 single point, 4 runs (158 atoms): 365 to 646 s each on 16 vCPUs (AMD EPYC)."]}